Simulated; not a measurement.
{"formula": "GaP", "crystal": "GaP", "space_group": "F-43m", "property": "how much a point defect lowers the lattice thermal conductivity", "of": {"defect": "C between the atoms", "charge": 1, "unpaired_electrons": 1, "masses_amu": {"C": 12.0}, "1e20_per_cm3_as_percent_of_the_atoms": 0.2}, "series": ["Defects between the atoms in GaP, at a charge of +1, as scatterers of heat", "C between the atoms in GaP, at each charge, as a scatterer of heat", "C between the atoms in different crystals, at a charge of +1, as a scatterer of heat"], "method": {"programs": "VASP 6.6.1 for the forces, phono3py 4.13 for three-phonon scattering and the Boltzmann equation, FourPhonon 1.3 for four-phonon scattering, and our own scripts for the sum over the three lowest branches, isotope scattering (by Tamura's formula), relaxations, force constants and T-matrix", "steps": ["The defect's spin and starting structure were taken from a separate search of ours in VASP, among several structures. By that search's energies in r²SCAN, set against HSE06's band edges, this is its stable charge for Fermi levels from 0 to 0.94 eV above the valence-band top, in a gap of 2.26 eV.", "It was relaxed in r²SCAN in supercells of 64 and 216 sites, and from r²SCAN's structure in HSE06 and in PBEsol in 64, each at that method's own lattice constants, in a uniform background charge, with its spin held. Since one k-point can distort a defect in the small supercell, r²SCAN relaxed it there with 4 symmetric ones, and the force that one alone then leaves was taken out of the other two methods' relaxations. Its distances and stretching constants are given for the large supercell in r²SCAN, and for the small one in the other two. ", "In each of those, force constants were calculated for the guest and its first neighbours, and for any far-moved or spin-bearing atoms and their neighbours, by moves of ±0.02 Å, with symmetry used for equivalent atoms. In r²SCAN's small supercell that was done for the nearest 16 atoms, out to about the second neighbours, and every method takes the outer ones' part from there. HSE06 and PBEsol take the change from the small supercell to the large one from r²SCAN. Further out, to about 11 Å, the change in the force constants comes from the defect's strain and the pure crystal's third-order constants.", "Each phonon's rate of scattering is the T-matrix's, which holds to all orders for one defect in an endless crystal (after Mingo and others, 2010). It's averaged over the defect's orientations, multiplied by the concentration, and added to the phonon's other rates. A rate that is given for a frequency is a weighted mean over the phonons within about 12% of it, each scaled to it as the fourth power (or within about 20% and as the square, for the pure crystal's). So near a sharp resonance it can be far from the rate at that very frequency. Mass and bonds interfere, so their separate parts don't add up to the whole. A resonance here is a frequency at which one scattering channel's phase shift rises through an odd multiple of π/2, where that channel scatters as strongly as it can. It may be sharp or very broad, and is counted only if the shift goes on by at least 0.1π before it falls back. The shifts are found with the crystal's spectrum smoothed over about 0.2% of its highest frequency, so a resonance that needs a sharper feature of that spectrum, such as a flat band's edge, isn't counted. In 200 tests on coarser grids of frequencies and wavevectors, 96% gave the same result within 3%. In the others the lowest resonance moved by up to 60%, or was found on only one grid.", "The pure crystal was relaxed in each method, at 0 K and with no thermal expansion. HSE06's was relaxed in r²SCAN with the hybrid's change in the forces and stress added, as found in a supercell of 64 atoms.", "Its harmonic force constants come from moving each atom by ±0.02 Å, in r²SCAN in a supercell of 216 atoms. HSE06's and PBEsol's are those, plus the method's own difference from r²SCAN in 64 atoms. Each supercell has one k-point, away from Γ, and a cutoff of 420 eV. The host's Ga has its d shell in the PAW core. The dipoles' long-range part has VASP's Born charges in PBEsol, and the electronic permittivity in r²SCAN from our DFT code. It's multiplied by 1.02 in HSE06 and 0.89 in PBEsol, as fitted to their distant force constants.", "Its third- and fourth-order constants were fitted to the forces in small, randomly shaken supercells, in r²SCAN and in PBEsol. HSE06 has no fit of its own. It takes r²SCAN's, with the third order multiplied by 1.01, the ratio of the two methods' cubic forces in one shaken supercell.", "The conductivity is the lattice's alone, with three-phonon, four-phonon and natural isotope scattering, and is a mean over directions unless one is named. Relaxation times were summed over a mesh of 29,791 wavevectors, except in the three lowest branches, which our own script summed over 6,000 distinct ones that crowd towards Γ. There the three- and four-phonon rates are interpolated, with the three-phonon ones near Γ calculated on meshes two and four times as fine. For longer waves than were calculated, both are taken to fall as the square of the frequency. What the full solution of the Boltzmann equation adds to the relaxation times' result was taken from a mesh of 9,261 wavevectors, and the tunnelling between branches was added."], "known_error": "This method missed our pass mark against measurements at 300 K. For 11 impurities that give few free carriers, r²SCAN's added thermal resistivity is typically off by a factor of 1.6, either way, where the mark was 1.5. The worst three are off by 2.5 to 3, and the conductivity itself typically by 22%. Of 21 pairs of their samples that differ clearly, 15 are in the right order. A twelfth impurity gave no result. No interstitial is in that check. It's much worse for dopants that give free carriers. For five in Si, 3C-SiC and GaN, the measured added resistivity is typically four times r²SCAN's, and can be far more, probably because the carriers' own scattering is left out. So these values aren't those of a crystal with that many free carriers. The change in the force constants is cut off beyond the nearest atoms, in every method alike. Against r²SCAN's own forces for a frozen sound wave, on ten dopants, that put the bonds' part of the scattering off by about 10% in the middle of the acoustic band, and by a typical factor of 1.5 (2.7 at worst) at the lowest frequencies tested, either way. Against published calculations of 12 defects, r²SCAN's added resistivity is within 40% for nine. For three shallow dopants it's about two to four times smaller than theirs, which we haven't explained."}, "results": {"r²SCAN": {"mean_conductivity_at_300_K_without_free_carriers_W_per_m_K": {"pure": 103, "1e17 per cm³": 102, "1e18 per cm³": 96.5, "1e19 per cm³": 71.2, "1e20 per cm³": 35.8, "1e21 per cm³": 14.9}, "defects_per_cm3_that_lower_it_by": {"a tenth": 1.8e+18, "half": 3.4e+19}, "with_1e20_defects_per_cm3": {"fall_at_300_K_percent": 65, "added_thermal_resistivity_at_300_K_m_K_per_kW": 18, "conductivity_at_300_K_with_part_of_the_scattering_W_per_m_K": {"the change of the bonds alone, as if the guest had no mass": 35.9}, "other_conductivities_W_per_m_K": {"at 200 K": {"pure": 173, "with_defects": 50.9}, "at 400 K": {"pure": 71.1, "with_defects": 28.3}, "at 600 K": {"pure": 42.1, "with_defects": 20.4}, "with boundaries that limit free paths to 20 nm, at 300 K": {"pure": 8.03, "with_defects": 6.04}, "with boundaries that limit free paths to 100 nm, at 300 K": {"pure": 22.3, "with_defects": 12.0}, "with boundaries that limit free paths to 1000 nm, at 300 K": {"pure": 58.9, "with_defects": 20.8}}, "below_which_half_of_the_heat_is_carried_by_relaxation_times_at_300_K": {"frequency_THz": {"pure": 2.1}, "free_path_nm": {"pure": 770}}, "mean_scattering_rates_of_phonons_at_300_K_per_ns": {"0.5 THz": {"by_the_defects": 0.042, "by_their_bonds_alone": 0.042, "in_the_pure_crystal": 0.77}, "1 THz": {"by_the_defects": 0.83, "by_their_bonds_alone": 0.82, "in_the_pure_crystal": 5.0}, "1.5 THz": {"by_the_defects": 6.7, "by_their_bonds_alone": 6.4, "in_the_pure_crystal": 3.6}, "2 THz": {"by_the_defects": 48, "by_their_bonds_alone": 46, "in_the_pure_crystal": 3.9}, "3 THz": {"by_the_defects": 63, "by_their_bonds_alone": 62, "in_the_pure_crystal": 28}, "4 THz": {"by_the_defects": 49, "by_their_bonds_alone": 51, "in_the_pure_crystal": 160}}}, "lowest_resonance": "none up to 4.2 THz, below which over 90% of the pure crystal's heat is carried", "the_guest's_neighbours": [{"to": "2 P", "distance_Å": 1.77, "stretching_constant_eV_per_Å2": 15.5}, {"to": "1 Ga", "distance_Å": 1.91, "stretching_constant_eV_per_Å2": 15.8}], "principal_stiffnesses_against_moving_that_atom_alone_eV_per_Å2": {"C": [3.5, 22.7, 30.6]}}, "HSE06": {"mean_conductivity_at_300_K_without_free_carriers_W_per_m_K": {"pure": 113, "1e17 per cm³": 112, "1e18 per cm³": 106, "1e19 per cm³": 77.1, "1e20 per cm³": 38.3, "1e21 per cm³": 16.0}, "defects_per_cm3_that_lower_it_by": {"a tenth": 1.7e+18, "half": 3.1e+19}, "with_1e20_defects_per_cm3": {"fall_at_300_K_percent": 66, "added_thermal_resistivity_at_300_K_m_K_per_kW": 17, "conductivity_at_300_K_with_part_of_the_scattering_W_per_m_K": {"the change of the bonds alone, as if the guest had no mass": 38.4}, "other_conductivities_W_per_m_K": {"at 200 K": {"pure": 189, "with_defects": 54.4}, "at 400 K": {"pure": 78.3, "with_defects": 30.4}, "at 600 K": {"pure": 46.7, "with_defects": 22.0}, "with boundaries that limit free paths to 20 nm, at 300 K": {"pure": 8.41, "with_defects": 6.28}, "with boundaries that limit free paths to 100 nm, at 300 K": {"pure": 23.6, "with_defects": 12.6}, "with boundaries that limit free paths to 1000 nm, at 300 K": {"pure": 63.2, "with_defects": 21.8}}, "below_which_half_of_the_heat_is_carried_by_relaxation_times_at_300_K": {"frequency_THz": {"pure": 2.1}, "free_path_nm": {"pure": 840}}, "mean_scattering_rates_of_phonons_at_300_K_per_ns": {"0.5 THz": {"by_the_defects": 0.039, "by_their_bonds_alone": 0.038, "in_the_pure_crystal": 0.75}, "1 THz": {"by_the_defects": 0.77, "by_their_bonds_alone": 0.75, "in_the_pure_crystal": 4.4}, "1.5 THz": {"by_the_defects": 6.1, "by_their_bonds_alone": 5.9, "in_the_pure_crystal": 3.4}, "2 THz": {"by_the_defects": 46, "by_their_bonds_alone": 43, "in_the_pure_crystal": 3.5}, "3 THz": {"by_the_defects": 63, "by_their_bonds_alone": 62, "in_the_pure_crystal": 24}, "4 THz": {"by_the_defects": 49, "by_their_bonds_alone": 51, "in_the_pure_crystal": 120}}}, "lowest_resonance": {"frequency_THz": 2.4}, "the_guest's_neighbours": [{"to": "2 P", "distance_Å": 1.77, "stretching_constant_eV_per_Å2": 15.9}, {"to": "1 Ga", "distance_Å": 1.9, "stretching_constant_eV_per_Å2": 16.1}], "principal_stiffnesses_against_moving_that_atom_alone_eV_per_Å2": {"C": [3.6, 23.1, 31.3]}}, "PBEsol": {"mean_conductivity_at_300_K_without_free_carriers_W_per_m_K": {"pure": 98.3, "1e17 per cm³": 97.4, "1e18 per cm³": 90.9, "1e19 per cm³": 65.9, "1e20 per cm³": 33.4, "1e21 per cm³": 14.2}, "defects_per_cm3_that_lower_it_by": {"a tenth": 1.4e+18, "half": 3.1e+19}, "with_1e20_defects_per_cm3": {"fall_at_300_K_percent": 66, "added_thermal_resistivity_at_300_K_m_K_per_kW": 20, "conductivity_at_300_K_with_part_of_the_scattering_W_per_m_K": {"the change of the bonds alone, as if the guest had no mass": 33.4}, "other_conductivities_W_per_m_K": {"at 200 K": {"pure": 168, "with_defects": 47.4}, "at 400 K": {"pure": 66.4, "with_defects": 26.4}, "at 600 K": {"pure": 38.3, "with_defects": 18.9}, "with boundaries that limit free paths to 20 nm, at 300 K": {"pure": 8.13, "with_defects": 5.96}, "with boundaries that limit free paths to 100 nm, at 300 K": {"pure": 22.0, "with_defects": 11.5}, "with boundaries that limit free paths to 1000 nm, at 300 K": {"pure": 56.3, "with_defects": 19.1}}, "below_which_half_of_the_heat_is_carried_by_relaxation_times_at_300_K": {"frequency_THz": {"pure": 2.0}, "free_path_nm": {"pure": 760}}, "mean_scattering_rates_of_phonons_at_300_K_per_ns": {"0.5 THz": {"by_the_defects": 0.057, "by_their_bonds_alone": 0.056, "in_the_pure_crystal": 0.88}, "1 THz": {"by_the_defects": 1.2, "by_their_bonds_alone": 1.2, "in_the_pure_crystal": 3.4}, "1.5 THz": {"by_the_defects": 13, "by_their_bonds_alone": 12, "in_the_pure_crystal": 3.5}, "2 THz": {"by_the_defects": 93, "by_their_bonds_alone": 90, "in_the_pure_crystal": 5.6}, "3 THz": {"by_the_defects": 64, "by_their_bonds_alone": 64, "in_the_pure_crystal": 32}, "4 THz": {"by_the_defects": 54, "by_their_bonds_alone": 57, "in_the_pure_crystal": 110}}}, "lowest_resonance": {"frequency_THz": 2.1}, "the_guest's_neighbours": [{"to": "2 P", "distance_Å": 1.76, "stretching_constant_eV_per_Å2": 16.1}, {"to": "1 Ga", "distance_Å": 1.92, "stretching_constant_eV_per_Å2": 14.6}], "principal_stiffnesses_against_moving_that_atom_alone_eV_per_Å2": {"C": [2.8, 20.9, 31.8]}}}, "agreement": "At 300 K, 1e20 of these defects per cm³ lower the mean conductivity by 65% in r²SCAN, 66% in HSE06 and 66% in PBEsol. So the methods agree closely on the added resistivity, whose largest value is 1.15 times the smallest. The lowest resonance is at 2.4 THz in HSE06 and 2.1 THz in PBEsol, but r²SCAN has none in the range that was searched.", "structure": {"host": {"cell_in_Å": {"r²SCAN": {"a": 5.467}, "HSE06": {"a": 5.463}, "PBEsol": {"a": 5.474}}, "sites_in_r²SCAN": [["Ga", "4a", 0.0, 0.0, 0.0], ["P", "4c", 0.25, 0.25, 0.25]], "starting_structure": "a measured one from the Crystallography Open Database"}, "the_guest's_place_in_r²SCAN_as_fractions_of_the_cell": [0.501, 0.303, 0.999], "nearby_atoms_in_r²SCAN_in_Å_from_the_guest_with_x_along_a_and_y_in_the_plane_of_a_and_b": [["C", 0.0, 0.0, 0.0], ["P", -1.19, -0.54, 1.19], ["P", 1.19, -0.55, -1.19], ["Ga", -0.01, 1.91, 0.01], ["Ga", -2.78, -1.79, -0.05], ["Ga", 0.05, -1.79, 2.78], ["Ga", 2.78, -1.79, 0.06], ["Ga", -0.06, -1.79, -2.78], ["P", 1.49, 2.71, 1.5], ["P", -1.5, 2.71, -1.49], ["P", 1.39, -3.14, 1.4], ["P", -1.4, -3.14, -1.39], ["Ga", 2.58, 1.06, -2.58], ["Ga", -2.58, 1.06, 2.58], ["Ga", -2.73, 1.06, -2.72], ["Ga", 2.72, 1.06, 2.73]]}, "notes": {"on all the methods": ["These values are for this defect alone, spread at random, with no clusters or precipitates. The higher concentrations may be far more than the crystal can dissolve.", "A charged defect comes with free carriers or with other defects that balance its charge, and their own scattering is left out, as is any heat that carriers conduct. For a shallow dopant, the free carriers can scatter more than the dopant does.", "The charge's pull on the ions is included only within the supercell. In 16 tests in r²SCAN, carrying it on to 11 Å by Coulomb's law typically raised the added resistivity by about 10% (from −4 to +21%), so it's probably a little low here, unless other charges screen that pull. The rates at the lowest frequencies typically rose by half, and at most nearly threefold, while some others fell. In 56 more tests it moved the lowest resonance by over 10% in about a tenth, and at most by a factor of two.", "Scattering by the defect's spin, or by its hopping between equivalent distortions, is left out.", "Spin–orbit coupling is left out.", "In r²SCAN, the added resistivity at 1e20 per cm³ changes by under 0.1% without the finest mesh of wavevectors, by relaxation times, and by 0.14% if the second neighbours' own force constants come from the strain alone.", "In the small supercell, one k-point leaves a force of up to 0.22 eV/Å in r²SCAN on the structure that was relaxed with several. So the defect feels its periodic images strongly there, and the other methods' differences from r²SCAN are less sure.", "The pure crystal's own force constants and scattering rates were calculated once beforehand, in 113 core-hours, which the runs below leave out.", "VASP prints its BRMIX warning once in a charged cell's first, rough run, since that starts from neutral atoms' density. That one is harmless."]}, "run_times": ["r²SCAN relaxation in VASP, 2 runs (65 to 217 atoms): 936 to 1,451 s each on 32 vCPUs (Intel Xeon).", "r²SCAN relaxation in VASP (65 atoms): 102 s on 16 vCPUs (Intel Xeon).", "r²SCAN force constants in VASP, 2 runs (65 atoms): 653 to 2,234 s each on 16 vCPUs (AMD EPYC).", "the change in the force constants, and the supercell's stability, 4 runs: 2 s each on 4 vCPUs (AMD EPYC).", "r²SCAN force constants in VASP, 6 runs (217 atoms): 1,884 to 3,371 s each on 32 vCPUs (AMD EPYC, Intel Xeon).", "the T-matrix, and the Boltzmann equation in phono3py, 3 runs: 262 to 319 s each on 16 vCPUs (AMD EPYC, Intel Xeon).", "the scattering's phase shifts, for any resonances, 3 runs: 72 to 102 s each on 16 vCPUs (AMD EPYC).", "HSE06 relaxation in VASP (65 atoms): 729 s on 16 vCPUs (Intel Xeon).", "HSE06 single point, with the orbitals' phases, in VASP (65 atoms): 323 s on 16 vCPUs (Intel Xeon).", "HSE06 force constants in VASP, 6 runs (65 atoms): 1,220 to 1,818 s each on 16 vCPUs (AMD EPYC, Intel Xeon).", "PBEsol relaxation in VASP (65 atoms): 168 s on 16 vCPUs (Intel Xeon).", "PBEsol force constants in VASP (65 atoms): 1,056 s on 16 vCPUs (Intel Xeon)."]}